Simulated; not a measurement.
{"formula": "CdZnS2", "space_group": "Pmc2_1", "property": "point defect", "of": {"defect": "N on S's site", "site": ["S", "2b", 0.5, 0.3533, 0.8548]}, "method": {"name": "HSE06 supercell at one k-point, with the atoms held where r²SCAN left them after a search in PBEsol, and corrected for its size", "program": "VASP 6.6.1, with our DFT code for the band gap and the permittivities, and pydefect 0.10.1 for the correction", "known_error": "Only two deep acceptors' levels were checked, which were 0.06 and 0.13 eV deeper than measured."}, "notes": ["VASP then ran HSE06 on six of the defect's structures and on the perfect cell, with the atoms held. Those are the states that were stable in r²SCAN or might become so, and the hybrid hasn't tested any other charge. The valence-band top is the perfect cell's highest level, moved by r²SCAN's step from its k-point to the true top, and the gap of 2.6 eV is HSE06's by our DFT code.", "Only the nearest neighbours are listed, so longer bonds may be left out.", "The remaining notes are on the crystal's structure and ground state.", "The gap in r²SCAN is typically 20 to 30% too narrow, by our tests."], "caution": "Some of these results are doubtful; see the notes after them.", "structure": {"cell": {"a": 3.951, "b": 6.937, "c": 6.516}, "sites": [["Cd", "2a", 0, 0.1718, 0], ["Zn", "2b", 0.5, 0.338, 0.4961], ["S", "2a", 0, 0.1803, 0.3903], ["S", "2b", 0.5, 0.3533, 0.8548]], "relaxed_in": "r²SCAN", "starting_structure": "a calculated one from the Alexandria database"}, "values": {"host_band_gap_eV": 2.62, "stable_charges": null, "transition_levels": [{"charges": "+2/+1", "above_valence_band_eV": null, "below_conduction_band_eV": null}, {"charges": "+1/0", "above_valence_band_eV": null, "below_conduction_band_eV": null}, {"charges": "0/-1", "above_valence_band_eV": 0.63, "below_conduction_band_eV": 1.99}]}, "ground_state": {"method": "r²SCAN", "program": "our DFT code", "energy_above_hull_meV_per_atom": 13, "magnetic_order": "none"}, "notes_on_the_results": {"notes": ["Charges from +3 to −1 were calculated, in a supercell of 48 atoms whose images lie 9.5 Å apart. There, at one mean-value k-point, away from Γ, VASP relaxed 20 defect structures with PBEsol, and then, with r²SCAN, the best at each charge that the defect held. A relaxation stops, often at its first step in the second functional, once it is predicted to gain under 4 meV more in the first or 8 meV in the second, and that gain is counted. One that runs out of steps may have up to 50 meV left. The size correction (after Kumagai and Oba) uses a static permittivity of 8.6 to 9.1 by axis. Of two sites it is on the one that is lowest at a charge of −1, by 0.12 eV in PBEsol. Its other charges were started only there, and on another site its levels may differ.", "The study in r²SCAN has these doubts. The closed shell at a charge of +1 came out unstable beside a stable open one, from whose structure it wasn't started. So a lower form or spin of it may have been missed, and its energy and levels aren't settled. The hybrid ran only on its structures, so a level beside a charge of +1 isn't settled here either.", "As the Fermi level rises through the gap, the defect's charge seems to go from +2 to +1, then 0, then −1. (+2/+1) isn't settled, and came out 0.18 eV above the valence-band top and 2.44 eV below the conduction-band bottom. (+1/0) isn't settled, and came out 0.28 eV above the valence-band top and 2.33 eV below the conduction-band bottom. (0/−1) lies 0.63 eV above the valence-band top and 1.99 eV below the conduction-band bottom.", "Counting from the valence-band top, the study from r²SCAN's energies, in the same gap, has (+2/0) at 0.06 eV; (0/−1) at 0.71 eV. Not all of that study's levels are settled.", "At a charge of −1, it has 2 Zn at 1.94 Å and 2 Cd at 2.18 Å, where S had 2 Zn at 2.34 Å and 2 Cd at 2.53 Å. At a charge of 0, with one unpaired electron and 69% of the atoms' spin on one N, it has 2 Zn at 1.97 Å and 2 Cd at 2.30 Å, where S had 2 Zn at 2.34 Å and 2 Cd at 2.53 Å. At a charge of +1, it has 1 S at 1.81 Å, 2 Zn at 1.99 to 2.02 Å and 1 Cd at 2.29 Å, where S had 2 Zn at 2.34 Å and 2 Cd at 2.53 Å (of which 1 Cd is now 3.97 Å away), and lies 1.1 Å off the site, and one S atom has moved 1.0 Å towards the defect's site. At a charge of +2, with one unpaired electron and 82% of the atoms' spin on one N and one S, it has 1 S at 1.69 Å, 2 Zn at 2.08 Å and 1 Cd at 2.39 Å, where S had 2 Zn at 2.34 Å and 2 Cd at 2.53 Å (of which 1 Cd is now 4.09 Å away), and lies 1.1 Å off the site, and one S atom has moved 1.2 Å towards the defect's site.", "At a charge of +3, HSE06 leaves a force of 1.0 eV/Å, net of any in the perfect cell, on an atom of a localised state that misses being stable by 0.14 eV, so that state might gain up to some tenths of an eV by relaxing.", "That near the valence-band top, and at so high a charge, (+2/+1) may not lie in the gap at all, given the error of the correction for the cell's size.", "HSE06 often makes so wide a gap too narrow, by a few tenths of an eV or, in the widest, by over 2 eV, so levels may lie further from one edge or both than is given, and one just inside the true gap may be missed.", "Another form of this crystal is 5 meV per atom lower, so this one may be unstable to a distortion that this supercell can't hold."]}, "run_times": {"this_property": ["Our DFT code, r²SCAN single point (8 atoms, 54 k-points): 10 s on 4 vCPUs (AMD EPYC).", "Our DFT code, HSE06 single point (8 atoms, 54 k-points): 39 s on 16 vCPUs (AMD EPYC).", "Our DFT code, r²SCAN single point with band energies (8 atoms, 108 k-points, bands at 4 k-points): 12 s on 4 vCPUs (AMD EPYC).", "Our DFT code, r²SCAN DFPT Γ-point phonons, permittivity and Born charges with their ground state (8 atoms, 90 k-points, further k-points of its own for the field's response): 36 s on 16 vCPUs (AMD EPYC).", "pydefect, finite-size charge corrections, 32 runs: 2 to 3 s each on 4 vCPUs (Intel Xeon), summing to 74 s.", "Its runs, timed or not, include those on the perfect crystal, and the semilocal search for the defect's structures."]}}